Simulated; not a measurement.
{"formula": "VCr14Fe", "space_group": "Cmmm", "property": "magnetocrystalline anisotropy and orbital moments", "method": {"name": "r²SCAN with spin–orbit coupling, in the projected form, by second variation, summed by tetrahedra, without the spins' canting", "program": "dft", "known_error": "On 20 ferromagnetic metals in our tests, given their measured structures and orders, it had the measured easy direction for 16 and the anisotropy constant within a factor of two for 10, but another order can reverse its sign. r²SCAN has no unique form for spins that can tilt. On 60 random magnets with small cells, in the DFT code but with smearing, older PAW data and coarser k-meshes, the spin–orbit part in its multicollinear form, which we trust less, differed from the projected form's by a median of 21%, and had the other sign for 6."}, "notes": ["The anisotropy is for 0 K, and includes the dipolar energy. We haven't tested the orbital moments against measurements.", "The remaining notes are on the crystal's structure and ground state.", "r²SCAN puts the magnetic metals Cr, Fe and Co too low in energy beside many of their compounds, so one that has been made can seem unstable, most of all where that element is among its competing phases.", "r²SCAN can give a metal moments that are too large, or that the real one lacks, and can choose the wrong order.", "r²SCAN's large moments on Cr made several metals' volumes over 5% too large in our tests."], "caution": "The crystal's structure or ground state is in some doubt; see the notes after the results.", "structure": {"cell": {"a": 5.891, "b": 8.37, "c": 8.387}, "sites": [["V", "2a", 0, 0, 0], ["Cr", "2c", 0.5, 0, 0.5], ["Cr", "2d", 0, 0, 0.5], ["Cr", "4e", 0.25, 0.25, 0], ["Cr", "4f", 0.25, 0.25, 0.5], ["Cr", "8n", 0, 0.2507, 0.251], ["Cr", "8o", 0.2508, 0, 0.2494], ["Fe", "2b", 0.5, 0, 0]], "relaxed_in": "r²SCAN", "starting_structure": "a calculated one from the Alexandria database"}, "values": {"anisotropy_constant_MJ_per_m3": 0.032, "anisotropy_energy_meV_per_magnetic_atom": 0.0025, "easy_axis": "c", "hard_axis": "a", "direction_is_clear_of_the_k_point_error": true, "spin_magnetisation_T": 0.06, "orbital_moments_μB": {"spins along c": {"V": -0.017, "Cr1": -0.01, "Cr2": -0.011, "Cr3": -0.015, "Cr4": -0.01, "Cr5": -0.011, "Cr6": -0.009, "Fe": 0.044}, "spins along b": {"V": -0.016, "Cr1": -0.011, "Cr2": -0.011, "Cr3": -0.009, "Cr4": -0.01, "Cr5": -0.011, "Cr6": -0.012, "Fe": 0.042}}}, "ground_state": {"method": "r²SCAN", "program": "dft", "energy_above_hull_meV_per_atom": 59, "magnetic_order": "ferrimagnetic", "kind_of_order_is_decided_in_this_method": false}, "notes_on_the_results": {"notes": ["In the calculated order, spins are opposed in all of the Cr6–Fe pairs at 2.56 Å and in all of the Cr4–Cr5 pairs at 2.56 Å. An element's sites are numbered as they come in the structure. The real crystal's pattern can be another.", "Spin–orbit coupling is added to the collinear state by second variation. In r²SCAN the spin moments within atomic spheres are V 1.73, Cr1 2.50, Cr2 2.52, Cr3 −2.25, Cr4 −2.47, Cr5 2.53, Cr6 −2.35, Fe 3.04 μB. The magnetic atoms are taken to be those of V, Cr1, Cr2, Cr3, Cr4, Cr5, Cr6 and Fe.", "The easiest direction is c. Spins along b cost 0.0025 meV per magnetic atom more, and along a, the hardest, 0.0039. The barrier between the first two is K = 0.0315 MJ/m³, to within about 0.0017 from the k-points and how they are summed.", "In meV per magnetic atom, the energy along b less that along c is made of +0.0024 from spin–orbit coupling in second variation with smearing, −0.0002 from removing the smearing and +0.0004 from the dipolar fields between the atoms (without a sample's shape). Half the change in each element's spin–orbit energy is V +0.0002, Cr +0.0011, Fe +0.0010. That splits what two elements cause together equally between them, and would add up to the first part if second order were exact.", "Orbital moments are means over a site's atoms, projected on orthogonalised (Löwdin) atomic orbitals, in second variation, and positive where parallel to the atom's spin.", "The anisotropy field 2|K|/M would be 1.33 T and the hardness 3.35, but no field, magnetic hardness or energy product is given as a value where μ₀M is under 0.2 T.", "The dipolar part is summed over the spin density of the run without spin–orbit coupling. It leaves out each atom's field on itself, taking an atom to be all the points that lie nearest to it.", "In its projected form, r²SCAN sees the spin density only along the direction that is being tested, so a tilt of the spins away from that direction has no exchange field. Symmetry lets the spins cant when they lie along some of these directions. The projected form leaves out the energy of that canting, which can exceed the whole anisotropy, and reverse its sign.", "The finest k-mesh has 2,048 points. The directions' energies are summed on it by tetrahedra, which have no smearing but converge more slowly with the k-mesh. The density, the spin and orbital moments and the elements' shares have a Gaussian smearing of 0.1 eV. The PAW data and the cutoff, of 561 eV, are the defaults of the DFT code.", "The remaining notes are on the crystal's structure and ground state.", "The magnetic order is undecided, since the lowest states are too close to rank with confidence."]}, "run_times": {"this_property": ["r²SCAN single point (16 atoms, 256 k-points, spin-polarised): 57 s on 8 vCPUs (Intel Xeon).", "NumPy and SciPy, dipolar sum over the spin density: 8 s on 8 vCPUs (Intel Xeon).", "r²SCAN single point with force-theorem magnetic anisotropy, continued from the converged state (16 atoms, 256 k-points, 2,048-point k-mesh for the non-self-consistent bands, spin-polarised): 9.7 min on 8 vCPUs (Intel Xeon).", "Together these used 86 vCPU-minutes."]}}